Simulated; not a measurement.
{"material": "amorphous SiO₂/largely crystalline HfO₂ with an oxide layer of 75% Rb and 25% Ta", "family": "dipole layers between amorphous silica and largely crystalline hafnia", "design": {"dopant": "Ta", "codopant": "Rb", "share": 75}, "added_cations_1e14_per_cm2": {"Rb": 5.44, "Ta": 1.81}, "method": "Learned potentials made this structure. NEP89 quenched the two films, and PET-MAD relaxed them, and then, with every mass set to 25 u, melted the middle of the stack at 5000 K, held it at 3200 K for 4.5 ps, cooled it to 1400 K in 9 ps and then to 100 K, and relaxed it. r²SCAN at 500 eV (PAW, Γ point, dipole correction) then relaxed it for up to 12 steps, towards 0.12 eV/Å. Atoms tagged 0 stayed where the potentials put them, and those tagged 2 moved as one body. The undoped stacks' and crystalline oxides' values were calculated beforehand in the DFT code, with the same PAW files. A threshold shift is the vacuum step of a blank, which is the same stack with a layer of HfO₂, less this stack's.", "check_against_measurements": "This method missed its check: for six elements, differences between mean shifts were 0.32 V off, where 0.25 was allowed and predicting no change gives 0.44. That supports a large change's direction, and not its size. The other quantities are unchecked. No measured shift was compared for Rb.", "limits": "There is no silicon channel, gate metal or fixed charge, and the layer was put at the interface by hand. The potentials have no explicit long-range electrostatics. PET-MAD's energies favour large dipoles more than r²SCAN's do, so it probably exaggerates differences between layers. The slab's free faces can set its gap. The melt's height is fixed by an assumed volume for each oxide, which the added thickness mostly repeats.", "note": "This is one small glass. Its step scatters from glass to glass by 0.6 to 1.2 V, depending on the layer, so only the mean of many is a prediction. A state's shares are as the DFT code divides it among the atoms, and another division would give other shares.", "zero_of_the_shifts": "The blank only adds HfO₂ to HfO₂, which should shift nothing, yet its vacuum step lies 0.26 ± 0.05 V from that of the stack with no layer, for an unknown cause. So the zero of these shifts is unsure by about that much, and those from the blank were mostly more negative than the measured ones.", "threshold_shift_of_all_cells_V": {"mean": -1.514, "standard_error": 0.102, "cells": 122, "mean_from_the_stack_with_no_layer": -1.242}, "r2SCAN": {"vacuum_step_hafnia_less_silica_eV": -0.515, "slab_gap_eV": 3.944, "highest_filled_state_shares": {"O": 0.94, "Si": 0.04, "Hf": 0.01, "Ta": 0.0, "Rb": 0.01}, "lowest_empty_state_shares": {"O": 0.4, "Si": 0.02, "Hf": 0.19, "Ta": 0.38, "Rb": 0.02}, "threshold_shift_V": -1.165, "largest_force_left_eV_per_angstrom": 0.11, "dopants": {"Rb": {"effective_coordination_number": 5.71, "oxygen_bond_angstrom": 2.925, "share_of_its_oxygens_on_Si": 0.69, "share_of_its_oxygens_on_Hf": 0.45}, "Ta": {"effective_coordination_number": 5.72, "oxygen_bond_angstrom": 1.992, "share_of_its_oxygens_on_Si": 0.17, "share_of_its_oxygens_on_Hf": 0.92}}, "Si_O_Si_bridges": 44, "oxygens_on_one_Si": 8, "O_O_bonds": 0}, "structure_from_the_learned_potentials": {"cell_angstrom": [10.5, 10.5, 29.0], "elements": "O O Si O O Si O Si Si O O O Si O O O O O O O O O O Si O O O O O Si Si O Si Si O O O O Si O O O O Si Si O Si Si Si O O Si Si O Si O O O Si O O O Si O Si O O Si O O O Si O O Hf O O O Hf O Hf O O O O O O Hf O O Hf O O O O O Hf O Hf O Hf O Hf O Hf Hf O Hf Hf Hf O Hf O O Hf O O Hf O Hf O Hf O O O O O O O O Hf Hf O Hf O O O O Hf O Hf O O O Ta O Rb Rb Rb O O O O O Rb Rb O Rb O Ta", "tags": "1011100100000111101111000110011001011110001000101000001011010010000110101212212112111221121111211222112222122221212121221122122111121112222112121111111111111111", "positions_angstrom": [[7.217, 9.331, 15.198], [4.267, 9.809, 8.673], [9.88, 0.13, 11.569], [10.062, 3.083, 13.624], [10.495, 1.59, 11.394], [1.011, 0.326, 6.626], [6.202, 9.382, 6.753], [7.109, 0.097, 12.123], [4.406, 6.244, 7.094], [1.91, 1.123, 5.524], [3.037, 5.492, 7.485], [6.726, 3.792, 5.065], [10.164, 8.204, 6.513], [1.064, 6.369, 9.91], [8.425, 3.217, 11.488], [1.918, 7.418, 12.357], [0.274, 4.22, 11.266], [7.624, 4.59, 7.483], [2.34, 9.068, 10.287], [4.569, 9.285, 14.569], [4.033, 6.388, 13.749], [2.834, 1.159, 10.061], [8.337, 10.475, 7.743], [10.288, 6.881, 9.054], [7.386, 8.302, 8.792], [1.996, 4.022, 9.264], [9.227, 9.968, 10.213], [5.408, 3.419, 7.347], [9.9, 5.67, 8.049], [1.887, 8.952, 11.831], [5.888, 10.129, 14.988], [10.489, 1.35, 7.331], [3.357, 1.663, 6.051], [1.504, 4.909, 10.52], [8.288, 2.269, 6.411], [2.682, 5.114, 11.674], [7.121, 9.076, 11.344], [2.813, 9.78, 12.866], [8.238, 8.669, 10.16], [9.252, 4.658, 5.561], [2.946, 2.609, 7.332], [0.332, 9.541, 5.9], [0.377, 9.482, 12.115], [2.288, 4.052, 7.66], [7.985, 3.82, 6.093], [8.599, 2.178, 9.047], [7.606, 2.547, 10.292], [4.647, 9.438, 7.132], [2.79, 10.351, 9.252], [0.233, 6.815, 5.878], [1.908, 10.267, 7.85], [6.268, 4.406, 8.336], [8.918, 1.454, 7.649], [4.84, 5.424, 5.729], [2.607, 6.079, 13.046], [10.433, 8.205, 8.127], [2.26, 0.178, 15.319], [6.502, 3.673, 9.762], [7.622, 9.087, 7.406], [9.174, 7.32, 10.238], [4.16, 0.255, 6.279], [5.475, 5.844, 8.303], [9.972, 3.038, 12.072], [4.175, 7.852, 6.885], [10.364, 5.351, 6.516], [8.543, 8.26, 6.354], [1.026, 4.237, 6.659], [3.002, 9.51, 14.481], [5.379, 0.64, 16.189], [4.233, 2.712, 5.135], [6.83, 1.233, 10.934], [5.255, 3.833, 5.75], [4.105, 4.625, 16.348], [6.8, 0.752, 23.875], [7.05, 2.496, 19.787], [6.803, 4.251, 23.885], [1.549, 0.75, 23.875], [5.477, 9.375, 18.403], [2.844, 9.492, 23.506], [0.496, 9.495, 18.591], [7.035, 5.979, 19.825], [9.57, 2.499, 22.116], [8.218, 0.765, 20.084], [8.402, 5.938, 18.209], [5.75, 2.572, 18.183], [9.241, 7.751, 23.927], [6.848, 5.998, 21.923], [4.424, 4.137, 18.279], [5.694, 4.211, 20.21], [6.845, 9.501, 21.918], [1.789, 6.037, 19.735], [0.506, 0.826, 20.266], [0.369, 5.882, 18.33], [5.671, 7.698, 20.234], [6.849, 2.508, 21.921], [8.228, 4.246, 20.164], [9.654, 4.243, 18.773], [1.597, 5.996, 21.923], [2.847, 2.495, 23.509], [6.801, 7.752, 23.876], [7.071, 9.502, 19.774], [0.436, 7.644, 20.25], [8.096, 9.498, 23.502], [4.317, 9.494, 22.116], [0.183, 0.749, 22.402], [8.097, 2.497, 23.506], [8.494, 9.517, 18.293], [8.097, 5.998, 23.508], [2.845, 5.993, 23.511], [0.182, 7.748, 22.402], [3.99, 7.745, 23.933], [4.592, 0.818, 18.149], [3.995, 4.244, 23.935], [8.502, 2.526, 18.233], [5.431, 7.746, 22.405], [3.057, 7.82, 19.931], [4.319, 5.996, 22.122], [9.688, 0.792, 18.631], [1.548, 7.745, 23.878], [0.186, 4.249, 22.406], [2.971, 4.314, 19.73], [2.002, 9.578, 19.887], [9.241, 0.746, 23.927], [9.568, 9.5, 22.11], [5.544, 6.028, 18.388], [3.989, 0.74, 23.929], [1.599, 2.505, 21.922], [10.49, 0.469, 16.659], [0.486, 4.275, 20.321], [3.084, 0.731, 19.86], [3.262, 6.306, 15.764], [5.436, 4.248, 22.409], [2.921, 6.372, 17.956], [1.924, 2.491, 19.733], [0.478, 2.618, 18.36], [4.321, 2.498, 22.122], [1.595, 9.496, 21.919], [9.244, 4.246, 23.929], [5.43, 0.746, 22.403], [5.712, 0.796, 20.075], [9.663, 7.703, 18.572], [1.552, 4.248, 23.884], [2.878, 9.546, 17.835], [9.569, 5.998, 22.119], [4.447, 7.676, 18.463], [6.12, 0.384, 13.366], [3.948, 2.165, 12.091], [8.327, 1.689, 15.263], [9.983, 7.388, 13.989], [1.773, 5.579, 14.343], [4.589, 7.59, 16.563], [10.47, 8.096, 16.628], [2.189, 8.264, 15.205], [8.175, 7.721, 20.028], [6.953, 6.732, 15.807], [4.802, 7.488, 10.671], [3.231, 2.406, 18.037], [1.544, 2.843, 15.574], [8.649, 0.232, 12.643], [1.204, 9.537, 16.673]]}, "structure_after_r2SCAN": {"cell_angstrom": [10.5, 10.5, 29.0], "elements": "O O Si O O Si O Si Si O O O Si O O O O O O O O O O Si O O O O O Si Si O Si Si O O O O Si O O O O Si Si O Si Si Si O O Si Si O Si O O O Si O O O Si O Si O O Si O O O Si O O Hf O O O Hf O Hf O O O O O O Hf O O Hf O O O O O Hf O Hf O Hf O Hf O Hf Hf O Hf Hf Hf O Hf O O Hf O O Hf O Hf O Hf O O O O O O O O Hf Hf O Hf O O O O Hf O Hf O O O Ta O Rb Rb Rb O O O O O Rb Rb O Rb O Ta", "tags": "1011100100000111101111000110011001011110001000101000001011010010000110101212212112111221121111211222112222122221212121221122122111121112222112121111111111111111", "positions_angstrom": [[7.533, 9.087, 14.756], [4.267, 9.809, 8.673], [10.031, 0.176, 11.444], [10.14, 3.111, 13.544], [10.558, 1.672, 11.256], [1.011, 0.326, 6.626], [6.202, 9.382, 6.753], [7.256, 0.116, 12.017], [4.406, 6.244, 7.094], [1.91, 1.123, 5.524], [3.037, 5.492, 7.485], [6.726, 3.792, 5.065], [10.164, 8.204, 6.513], [1.099, 6.359, 9.826], [8.417, 3.217, 11.487], [1.885, 7.336, 12.216], [0.2, 4.308, 11.19], [7.624, 4.59, 7.483], [2.296, 8.9, 10.086], [4.933, 9.081, 14.16], [4.193, 6.353, 13.358], [2.772, 1.011, 10.16], [8.337, 10.475, 7.743], [10.288, 6.881, 9.054], [7.386, 8.302, 8.792], [1.943, 3.952, 9.23], [9.36, 9.94, 10.128], [5.408, 3.419, 7.347], [9.9, 5.67, 8.049], [1.966, 8.859, 11.658], [6.211, 9.927, 14.693], [10.489, 1.35, 7.331], [3.357, 1.663, 6.051], [1.48, 4.895, 10.443], [8.288, 2.269, 6.411], [2.703, 5.036, 11.522], [7.24, 9.093, 11.298], [3.134, 9.563, 12.511], [8.315, 8.682, 10.115], [9.252, 4.658, 5.561], [2.946, 2.609, 7.332], [0.332, 9.541, 5.9], [0.562, 9.583, 12.043], [2.288, 4.052, 7.66], [7.985, 3.82, 6.093], [8.599, 2.178, 9.047], [7.614, 2.563, 10.273], [4.647, 9.438, 7.132], [2.773, 10.274, 9.241], [0.233, 6.815, 5.878], [1.908, 10.267, 7.85], [6.268, 4.406, 8.336], [8.918, 1.454, 7.649], [4.84, 5.424, 5.729], [2.699, 6.033, 12.851], [10.433, 8.205, 8.127], [2.69, 0.102, 14.916], [6.505, 3.686, 9.762], [7.622, 9.087, 7.406], [9.198, 7.304, 10.238], [4.16, 0.255, 6.279], [5.475, 5.844, 8.303], [9.996, 3.067, 11.998], [4.175, 7.852, 6.885], [10.364, 5.351, 6.516], [8.543, 8.26, 6.354], [1.026, 4.237, 6.659], [3.384, 9.384, 14.122], [5.723, 0.417, 15.89], [4.233, 2.712, 5.135], [6.87, 1.215, 10.836], [5.255, 3.833, 5.75], [4.506, 4.552, 15.947], [7.242, 0.657, 23.414], [7.485, 2.4, 19.336], [7.246, 4.157, 23.423], [1.991, 0.655, 23.414], [5.877, 9.27, 18.016], [3.287, 9.398, 23.045], [0.887, 9.409, 18.142], [7.448, 5.881, 19.36], [10.012, 2.405, 21.654], [8.647, 0.674, 19.638], [8.772, 5.844, 17.726], [6.181, 2.448, 17.725], [9.684, 7.657, 23.466], [7.29, 5.904, 21.462], [4.865, 4.0, 17.864], [6.121, 4.098, 19.74], [7.287, 9.407, 21.456], [2.178, 5.95, 19.294], [0.937, 0.732, 19.801], [0.753, 5.789, 17.874], [6.108, 7.586, 19.781], [7.292, 2.413, 21.46], [8.652, 4.161, 19.705], [10.062, 4.152, 18.316], [2.039, 5.901, 21.462], [3.289, 2.401, 23.048], [7.243, 7.658, 23.415], [7.504, 9.405, 19.329], [0.864, 7.57, 19.776], [8.539, 9.404, 23.04], [4.759, 9.4, 21.654], [0.625, 0.655, 21.94], [8.54, 2.403, 23.044], [8.895, 9.438, 17.838], [8.54, 5.904, 23.047], [3.288, 5.899, 23.049], [0.624, 7.654, 21.941], [4.432, 7.651, 23.472], [4.978, 0.704, 17.798], [4.437, 4.149, 23.474], [8.916, 2.433, 17.784], [5.873, 7.651, 21.944], [3.493, 7.729, 19.528], [4.762, 5.901, 21.661], [10.105, 0.699, 18.193], [1.991, 7.651, 23.417], [0.628, 4.154, 21.944], [3.384, 4.246, 19.252], [2.406, 9.475, 19.436], [9.684, 0.651, 23.465], [10.011, 9.405, 21.648], [5.908, 5.915, 17.966], [4.432, 0.646, 23.467], [2.042, 2.411, 21.461], [10.872, 0.394, 16.208], [0.911, 4.183, 19.853], [3.497, 0.632, 19.448], [3.578, 6.224, 15.476], [5.878, 4.153, 21.948], [3.24, 6.374, 17.524], [2.336, 2.407, 19.288], [0.894, 2.531, 17.911], [4.764, 2.404, 21.66], [2.038, 9.402, 21.458], [9.687, 4.152, 23.468], [5.873, 0.651, 21.942], [6.141, 0.706, 19.647], [10.055, 7.604, 18.108], [1.995, 4.154, 23.422], [3.271, 9.453, 17.423], [10.012, 5.904, 21.658], [4.86, 7.594, 18.064], [6.314, 0.431, 13.262], [4.057, 2.155, 12.031], [8.482, 1.587, 15.105], [10.024, 7.303, 13.734], [1.985, 5.503, 14.195], [4.984, 7.482, 16.159], [10.827, 8.032, 16.188], [2.548, 8.183, 14.869], [8.598, 7.621, 19.567], [7.189, 6.371, 15.305], [4.939, 7.533, 10.783], [3.647, 2.305, 17.621], [1.854, 2.745, 15.23], [8.794, 0.294, 12.496], [1.581, 9.458, 16.256]]}, "run_times": ["melt and quench of 2 cells with the learned potential PET-MAD, 64 runs (160 atoms): 2,483 to 6,581 s each on 4 vCPUs (AMD EPYC, Intel Xeon).", "r²SCAN relaxation, 122 runs (160 atoms): 119 to 1,539 s each on 16 vCPUs (AMD EPYC, Intel Xeon).", "HSE06 single point, 3 runs (160 atoms): 380 to 467 s each on 16 vCPUs (AMD EPYC)."]}